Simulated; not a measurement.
{"formula": "Y2AgZn2", "space_group": "C2/m", "property": "orbital make-up of the electronic states", "method": {"name": "r²SCAN, with Löwdin's projections of the states", "program": "our DFT code", "known_error": "In our tests on 61 crystals, our DFT code and VASP agreed within 0.05 eV on a centre and 1 point on a share nine times in ten, but another choice of orbitals often changes a share by 10 to 60% of itself, and typically moves a centre by 0.1 eV, or by 0.3 for an early metal's d and 0.7 for a metal's p."}, "notes": ["Our DFT code projects the states on free atoms' orbitals, made orthogonal by Löwdin's method, and our own script averages over energy, so counts and shares are approximate.", "A shell's centre is the mean energy of the middle 80% of its filled states, over all its element's atoms, and its marks are the means around their 10% and 90% points. Its count includes its share of the bonds, so a formally empty shell has one too.", "In our tests against measurement (in arXiv:1505.05245 and arXiv:2007.11150), r²SCAN put the d states of Zn and Cd 1.6 to 3.2 eV too high.", "Energies are from the Fermi level, and states are counted down to −12 eV, or −17 for Y 4d and Zn 3d. A shell may have gaps between its marks, so its centre is a mean and needn't be a level. Weight in a distant band can pull a mark far out, and the centre too.", "Densities of states are of both spins, and are converged to about 5%, except beside narrow peaks and in dips. Those at the Fermi level are averaged over about 0.1 eV, so beside a steep edge they take in its tail.", "The rest of the states lies in shells that aren't named, such as most elements' outer s, or in no orbital, as between the atoms. Most metals' empty p shells aren't projected on, so their neighbours' counts and shares take in part of that weight.", "The d shell of Y is wide enough to take in part of the neighbours' states, so its weight in the filled states and at the Fermi level can be too high."], "values": {"filled_shells": {"Y 4d": {"electrons_per_atom": 2.3, "centre_eV": -1.65, "lower_mark_eV": -5.3, "upper_mark_eV": -0.2}, "Ag 4d": {"electrons_per_atom": 9.8, "centre_eV": -5.34, "lower_mark_eV": -6.3, "upper_mark_eV": -4.7}, "Zn 3d": {"electrons_per_atom": 9.9, "centre_eV": -7.31, "lower_mark_eV": -7.6, "upper_mark_eV": -6.9}}, "states_at_the_fermi_level_per_eV_per_atom": 0.6, "mean_states_per_eV_per_atom_in_ranges_from_the_fermi_level": {"−1.5 to 0 eV": 0.6, "−0.3 to 0 eV": 0.68, "0 to 0.3 eV": 0.65, "0 to 1.5 eV": 0.74}, "shares_at_the_fermi_level_percent": {"Y 4d": 64, "Ag 4d": 2, "Zn 3d": 1, "the rest": 33}, "states_at_the_fermi_level_per_eV_per_atom_of_its_element": {"Y 4d": 0.97, "Ag 4d": 0.048, "Zn 3d": 0.01}}, "structure": {"cell": {"a": 10.085, "b": 4.553, "c": 10.642, "beta": 115.96}, "sites": [["Y", "4i", 0.0128, 0, 0.3314], ["Y", "4i", 0.1945, 0, 0.1077], ["Ag", "4i", 0.2762, 0, 0.6521], ["Zn", "4i", 0.3633, 0, 0.4324], ["Zn", "4i", 0.4852, 0, 0.1098]], "relaxed_in": "r²SCAN", "starting_structure": "a calculated one from the Alexandria database"}, "ground_state": {"method": "r²SCAN", "program": "our DFT code", "energy_above_hull_meV_per_atom": 59, "magnetic_order": "none"}, "notes_on_the_results": {"notes": ["Within 1.5 eV of the Fermi level the density of states, per eV and atom and averaged over about 0.1 eV, is highest (1.01) at +0.60 eV. It stays above half of that from −0.97 to +1.43 eV. Within 1.5 eV of the Fermi level it is lowest (0.34) at −1.45 eV."]}, "run_times": {"this_property": ["Our DFT code, r²SCAN single point with density of states (10 atoms, 9×9×9 k-mesh, 16×16×16 k-mesh for the density of states): 1.9 min on 16 vCPUs (AMD EPYC)."]}}